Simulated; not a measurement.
{"material": "amorphous Zn₆₅Sn₃₅ oxide", "family": "amorphous oxide semiconductors", "design": {"base": "Zn", "second": "Sn", "second_percent": 35, "third": null, "third_percent": 0, "fourth": null, "fourth_percent": 0}, "nominal_atomic_percent": {"O": 57.45, "Sn": 14.89, "Zn": 27.66}, "method": "One cell of this glass, which learned potentials quenched from the melt and DFT then relaxed. One cell's values scatter about the glass's. Springs kept the hot anions from pairing. So fast a quench leaves more disorder than a real glass has, and the composition may really crystallise or unmix. VASP then calculated the cells in r²SCAN+rVV10 at one k-point, without spin. A cell counts as relaxed if no force is over 0.15 eV/Å. A learned potential proposes how the ions follow a strain or a field, and directions in which it slides are pinned. That can leave one cell's modulus a fifth too high. The moduli are Voigt's averages, an upper bound. Neighbours are counted within 1.32 times the cation's usual distance to its three nearest anions, and their means are over the cations. The mean bond length averages each kind of bond's median. The formation energy is from the elements' crystals and molecules, whose runs had their own cutoff and k-meshes, with no correction. The electrons' responses are plain r²SCAN's. The spectrum is of independent electrons on a finer mesh, with the empty bands raised by HSE06's shift. Tauc's line is fitted where α is 30,000 to 200,000 per cm, and no gap is given where it ends well below the cells' lowest transitions. The index is at 633 nm, from ε∞ in a finite field, with that spectrum's dispersion.", "check_against_measurements": {"summary": "Against measurements on dense films and bulk glasses of oxides and oxynitrides, this method's mean error, and its root-mean-square error in a change, were: density 1% low and 5% (45 cases); Young's modulus 18% low and 21% (29 cases); index 1% high and 3% (34 cases); dielectric constant κ 3% low and 37% (76 cases); Tauc gap 13% low and 23% (31 cases, and 1 with no value). Over amorphous materials of all sorts, they were 1% high and 2% for 50 bond lengths, and 1% high and 13% for 53 coordination numbers. No formation energy or thermal conductivity was compared.", "properties": {"density": {"bar": "met", "least_change_taken_as_resolved": "12%"}, "Young's modulus": {"bar": "missed, with an error in a change of 21% (23% among films), against a bar of 11% and 64% for predicting no change", "least_change_taken_as_resolved": "26%"}, "refractive index": {"bar": "missed, with an error in a change of 4.1% among films, against a bar of 3.5% and 19% for predicting no change", "least_change_taken_as_resolved": "7%"}, "dielectric constant κ": {"bar": "missed, with an error in a change of 37% (45% among films), against a bar of 15% and 90% for predicting no change", "least_change_taken_as_resolved": "57%"}, "mean bond length": {"bar": "missed, with an error in a change of 2.7% among films, against a bar of 2% and 22% for predicting no change", "least_change_taken_as_resolved": "4%"}, "mean coordination number": {"bar": "missed, with an error in a change of 13% (15% among films), against a bar of 10% and 69% for predicting no change", "least_change_taken_as_resolved": "17%"}}}, "atoms_in_the_cell": {"O": 57, "Sn": 15, "Zn": 27}, "density_g_per_cm3": 6.211, "youngs_modulus_gpa": 110.647, "mean_coordination": 5.0, "mean_bond_length_angstrom": 2.024, "formation_energy_ev_per_atom": -1.654, "bulk_modulus_gpa": 119.182, "shear_modulus_gpa": 41.124, "failures": [], "structure_from_the_learned_potential": {"cubic_cell_side_angstrom": 10.616, "positions_angstrom": {"O": [[5.026, 4.802, 3.026], [1.304, 7.49, 5.781], [1.412, 9.729, 3.322], [1.228, 0.927, 1.042], [8.213, 7.123, 10.23], [6.858, 4.329, 8.158], [9.99, 2.053, 4.639], [2.322, 4.603, 4.415], [6.994, 7.613, 2.355], [4.122, 6.466, 6.347], [7.13, 0.679, 9.703], [9.165, 7.921, 5.57], [7.286, 1.037, 4.79], [9.524, 6.315, 7.971], [8.932, 3.365, 10.13], [1.883, 6.92, 2.75], [10.158, 4.749, 5.19], [6.412, 6.523, 4.925], [6.407, 9.051, 4.535], [2.649, 9.024, 0.553], [4.75, 0.343, 5.628], [10.544, 8.933, 0.459], [2.318, 2.334, 6.855], [3.779, 3.823, 9.399], [9.449, 9.725, 3.59], [4.667, 3.727, 5.949], [6.123, 5.399, 0.371], [10.416, 3.365, 7.414], [0.759, 10.556, 6.366], [6.089, 2.667, 0.525], [1.152, 8.527, 8.63], [4.122, 10.395, 2.497], [1.665, 5.46, 7.668], [8.023, 4.564, 2.443], [5.453, 2.295, 3.433], [5.437, 1.675, 8.009], [3.632, 8.999, 7.034], [9.194, 1.337, 1.659], [4.551, 7.722, 1.67], [6.901, 10.498, 2.268], [2.647, 1.707, 4.161], [1.005, 3.516, 9.85], [9.502, 6.861, 2.765], [3.103, 5.408, 0.825], [6.459, 6.898, 7.503], [3.432, 6.733, 9.096], [0.279, 3.915, 2.024], [0.11, 0.844, 9.284], [3.288, 3.084, 1.985], [3.998, 7.888, 4.202], [7.384, 3.964, 5.399], [0.486, 6.204, 10.398], [6.569, 9.457, 7.227], [5.515, 9.171, 10.066], [8.304, 1.562, 7.254], [9.003, 9.125, 8.408], [2.974, 0.447, 8.98]], "Sn": [[5.26, 8.218, 6.085], [5.376, 6.723, 3.193], [2.932, 8.706, 2.549], [3.843, 3.298, 4.093], [6.011, 5.138, 6.46], [8.226, 8.19, 3.853], [6.512, 0.746, 6.601], [10.505, 2.512, 0.635], [9.055, 3.112, 6.014], [1.477, 10.122, 10.007], [10.041, 7.676, 9.44], [2.217, 5.174, 9.654], [2.496, 7.384, 7.455], [5.612, 0.307, 3.774], [4.598, 4.02, 0.69]], "Zn": [[2.708, 1.196, 2.287], [4.019, 2.971, 7.675], [1.976, 4.766, 2.28], [10.302, 6.391, 6.168], [7.191, 2.509, 8.932], [9.85, 0.151, 7.659], [8.791, 0.949, 3.593], [8.104, 7.859, 7.156], [4.061, 7.883, 10.379], [6.772, 3.675, 3.56], [1.383, 4.133, 6.19], [1.213, 2.189, 8.406], [4.907, 0.322, 9.389], [2.926, 0.22, 6.896], [5.976, 9.14, 1.321], [0.416, 7.227, 1.554], [7.266, 9.437, 9.23], [10.546, 10.201, 2.006], [0.444, 9.172, 4.981], [9.769, 4.847, 3.301], [6.837, 5.992, 9.269], [9.878, 4.581, 8.882], [7.36, 1.128, 0.898], [1.118, 1.439, 5.183], [8.12, 6.356, 1.366], [2.572, 6.511, 4.643], [7.535, 3.965, 0.682]]}}, "structure_relaxed_by_dft": {"cubic_cell_side_angstrom": 10.602, "positions_angstrom": {"O": [[5.019, 4.785, 3.02], [1.307, 7.479, 5.775], [1.416, 9.732, 3.33], [1.222, 0.92, 1.039], [8.197, 7.118, 10.221], [6.821, 4.331, 8.157], [9.979, 2.049, 4.634], [2.318, 4.594, 4.401], [6.989, 7.604, 2.351], [4.122, 6.458, 6.336], [7.107, 0.667, 9.689], [9.159, 7.912, 5.56], [7.272, 1.057, 4.784], [9.508, 6.309, 7.955], [8.917, 3.362, 10.111], [1.88, 6.923, 2.751], [10.156, 4.737, 5.188], [6.42, 6.514, 4.905], [6.405, 9.048, 4.532], [2.647, 9.014, 0.556], [4.742, 0.329, 5.619], [10.522, 8.918, 0.456], [2.321, 2.333, 6.834], [3.776, 3.824, 9.388], [9.433, 9.716, 3.589], [4.67, 3.726, 5.928], [6.118, 5.399, 0.391], [10.406, 3.353, 7.418], [0.756, 10.542, 6.371], [6.075, 2.663, 0.486], [1.154, 8.508, 8.625], [4.127, 10.381, 2.484], [1.661, 5.451, 7.658], [8.011, 4.549, 2.447], [5.448, 2.286, 3.416], [5.42, 1.674, 7.993], [3.622, 8.992, 7.03], [9.182, 1.341, 1.651], [4.54, 7.709, 1.669], [6.903, 10.478, 2.265], [2.658, 1.688, 4.15], [1.013, 3.503, 9.83], [9.491, 6.845, 2.77], [3.097, 5.412, 0.829], [6.445, 6.901, 7.496], [3.434, 6.717, 9.082], [0.277, 3.907, 2.008], [0.101, 0.846, 9.282], [3.285, 3.071, 1.971], [4.0, 7.885, 4.201], [7.383, 3.978, 5.41], [0.479, 6.188, 10.383], [6.566, 9.452, 7.216], [5.509, 9.143, 10.05], [8.299, 1.558, 7.247], [8.994, 9.112, 8.395], [2.971, 0.45, 8.98]], "Sn": [[5.246, 8.231, 6.073], [5.372, 6.706, 3.18], [2.928, 8.702, 2.553], [3.836, 3.287, 4.082], [5.999, 5.148, 6.451], [8.214, 8.178, 3.848], [6.504, 0.752, 6.596], [10.495, 2.501, 0.62], [9.048, 3.108, 6.014], [1.473, 10.107, 9.994], [10.022, 7.665, 9.428], [2.211, 5.167, 9.644], [2.493, 7.375, 7.448], [5.608, 0.304, 3.764], [4.591, 4.02, 0.693]], "Zn": [[2.705, 1.186, 2.269], [4.015, 2.983, 7.661], [1.968, 4.763, 2.282], [10.291, 6.383, 6.153], [7.148, 2.515, 8.94], [9.819, 0.167, 7.649], [8.777, 0.958, 3.582], [8.097, 7.85, 7.141], [4.057, 7.856, 10.376], [6.773, 3.658, 3.577], [1.384, 4.12, 6.181], [1.216, 2.176, 8.388], [4.909, 0.324, 9.391], [2.933, 0.235, 6.887], [5.975, 9.119, 1.313], [0.412, 7.206, 1.553], [7.255, 9.414, 9.213], [10.523, 10.185, 2.006], [0.434, 9.16, 4.987], [9.764, 4.828, 3.301], [6.807, 6.002, 9.266], [9.865, 4.581, 8.871], [7.349, 1.13, 0.897], [1.12, 1.418, 5.157], [8.114, 6.344, 1.367], [2.571, 6.499, 4.634], [7.532, 3.956, 0.686]]}}, "run_times": ["melt and quench on the learned potential PET-MAD-S 1.6 (with VASP's single points, to correct its pressure), 6 runs (99 to 101 atoms): 2,417 to 7,347 s each on 16 vCPUs (AMD EPYC, Intel Xeon).", "r²SCAN+rVV10 relaxation in VASP, 6 runs (99 to 101 atoms): 608 to 1,678 s each on 16 vCPUs (AMD EPYC, Intel Xeon).", "r²SCAN response to a field in VASP, 4 runs (101 atoms): 1,490 to 2,599 s each on 16 vCPUs (Intel Xeon).", "r²SCAN+rVV10 force constants in VASP, 4 runs (101 atoms): 1,407 to 2,098 s each on 16 vCPUs (AMD EPYC, Intel Xeon).", "r²SCAN+rVV10 elastic constants in VASP, 6 runs (99 to 101 atoms): 2,420 to 3,356 s each on 16 vCPUs (AMD EPYC, Intel Xeon).", "HSE06 levels in VASP, 4 runs (101 atoms): 310 to 383 s each on 16 vCPUs (AMD EPYC, Intel Xeon).", "r²SCAN optical spectrum in VASP, 4 runs (101 atoms): 1,213 to 2,467 s each on 16 vCPUs (AMD EPYC, Intel Xeon)."]}